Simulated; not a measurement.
{"formula": "Lu2MoO6", "space_group": "I-42m", "property": "surface energy and band edges", "of": {"face": "(1 0 1)", "termination": "LuO, with O at 0.26 Å beneath it as cut"}, "method": {"name": "r²SCAN on a slab, with HSE06 for the band edges that are marked so", "program": "dft", "known_error": "In our tests on ten faces, ionisation energies were on average 0.4 eV off in HSE06 and 0.8 in r²SCAN, and up to 1.1 and 1.7 too low (MgO), and seven faces' affinities 0.3 and 0.4 eV off on average, and up to 0.9 and 1.2; the surface energy is untested."}, "notes": ["The band edges are the crystal's own, and leave out the face's states in the gap.", "The cut breaks 12.8 Lu–O (2.23 to 2.24 Å) bonds per nm², for the two new faces together.", "The slab is bare and stoichiometric. A learned potential (PET-OMat) chose its cut and starting positions, from which r²SCAN relaxed it, with its middle held. A reconstruction may have been missed.", "The remaining notes are on the crystal's structure and ground state.", "In a wide-gap oxide of Ti, V, Nb, Ta, Mo or W, the gap in r²SCAN is typically 0 to 15% below the measured edge of absorption, by our tests."], "structure": {"cell": {"a": 4.007, "c": 15.108}, "sites": [["Lu", "4e", 0, 0, 0.3144], ["Mo", "2a", 0, 0, 0], ["O", "4d", 0, 0.5, 0.25], ["O", "8i", 0.2458, 0.2458, 0.0718]], "relaxed_in": "r²SCAN", "starting_structure": "a calculated one from the Alexandria database", "slab": {"atoms": 45, "thickness_A": 19.4, "surface_cell": {"a": 4.01, "b": 8.07, "gamma": 104.4}}}, "values": {"surface_energy_J_per_m2": 0.95, "ionisation_energy_eV": 7.05, "electron_affinity_eV": 3.38, "ionisation_energy_hse06_eV": 7.91, "electron_affinity_hse06_eV": 3.05, "gap_at_face_eV": 3.29, "filled_surface_states_above_valence_top_eV": 0.38, "tensile_surface_stress_averaged_over_directions_N_per_m": 1.2, "outer_atoms_move_out_from_slab_middle_A": {"Lu": -0.49, "O": 0.0}}, "ground_state": {"method": "r²SCAN", "program": "dft", "energy_above_hull_meV_per_atom": 63, "magnetic_order": "none"}, "notes_on_the_results": {"notes": ["The remaining notes are on the crystal's structure and ground state.", "The crystal lies 63 meV per atom above another structure of this formula, one from the Materials Project in space group C2/c."]}, "run_times": {"this_property": ["The learned potential PET-OMat, first guess at the structure, which DFT may not use (9 atoms): 9 s on 4 vCPUs (AMD EPYC).", "The learned potential PET-OMat, screening and relaxations of candidate slabs, 3 runs (at most 128 atoms): from 2.0 min (1 face) to 11 min (12 faces) on 16 vCPUs (AMD EPYC), summing to 16 min.", "r²SCAN relaxation in a fixed cell, 6 runs (cell with vacuum): from 22 s (36 atoms, 8 k-points, 5 steps) to 57 s (81 atoms, 4 k-points, 8 steps) on 16 vCPUs (Intel Xeon), summing to 4.4 min.", "r²SCAN single point, 5 runs (cell with vacuum): from 29 s (45 atoms, 15 k-points) to 74 s (81 atoms, 10 k-points) on 16 vCPUs (Intel Xeon), summing to 3.9 min.", "r²SCAN single point, 7 runs: from 22 s (9 atoms, 105 k-points) to 59 s (27 atoms, 15 k-points, cell with vacuum) on 4 vCPUs (Intel Xeon), summing to 4.6 min.", "r²SCAN single point with band energies, 3 runs (cell with vacuum): from 85 s (45 atoms, 15 k-points, bands at 32 k-points) to 2.7 min (81 atoms, 10 k-points, bands at 21 k-points) on 16 vCPUs (Intel Xeon), summing to 5.8 min.", "r²SCAN single point with band energies (9 atoms, 75 k-points, bands at 1 k-point): 9 s on 4 vCPUs (Intel Xeon).", "HSE06 single point with band energies (9 atoms, 75 k-points, bands at 7 k-points): 23 s on 16 vCPUs (Intel Xeon).", "HSE06 single point, 3 runs (cell with vacuum): from 62 s (27 atoms, 9 k-points) to 93 s (36 atoms, 9 k-points) on 16 vCPUs, summing to 3.8 min.", "Together these used 9.4 vCPU-hours.", "These runs were for 3 cuts of its faces together."]}}